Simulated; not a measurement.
{"formula": "HgZnSe2", "space_group": "Pmn2_1", "property": "piezoelectric response", "method": {"name": "r²SCAN+rVV10, from the Berry phases and stresses of strained cells, the Born charges and the vibrations at Γ, at 0 K, with the response to a field in r²SCAN", "program": "dft", "known_error": "In our tests of r²SCAN on three crystals like wurtzite, d₃₃ was 2 to 20% from the measured one, and a soft crystal's coefficients, or those whose electrons' and atoms' parts largely cancel, can be much further off."}, "notes": ["The coefficients are the independent ones of one domain, in Voigt's notation, with x along a and y in the plane of a and b. e is for a held strain, and d for a free crystal. Both change sign in the inverted crystal.", "The values leave out spin–orbit coupling."], "caution": "Some of these results are doubtful; see the notes after them.", "values": {"largest_longitudinal_e_C_per_m2": 0.32, "largest_longitudinal_d_pC_per_N": 5.7, "largest_shear_d_pC_per_N": 10.6, "size_of_hydrostatic_d_pC_per_N": 0.2, "largest_longitudinal_g_mV_m_per_N": 41.9, "largest_thickness_coupling_k2_percent": 0.8, "largest_shear_thickness_coupling_k2_percent": 2.3, "largest_clamped_film_e31f_C_per_m2": 0.3, "largest_harvesting_figure_GPa": 0.68, "e_C_per_m2": {"e15": 0.23, "e24": -0.29, "e31": 0.26, "e32": -0.21, "e33": -0.07}, "d_pC_per_N": {"d15": 7.9, "d24": -10.6, "d31": 5.7, "d32": -2.5, "d33": -3.0}, "elastic_constants_GPa": {"C11": 86.8, "C12": 33.8, "C13": 50.3, "C22": 96.6, "C23": 52.6, "C33": 74.6, "C44": 27.7, "C55": 28.7, "C66": 10.6}}, "structure": {"cell": {"a": 4.133, "b": 8.349, "c": 5.893}, "sites": [["Hg", "2a", 0, 0.1431, 0], ["Zn", "2a", 0, 0.6184, 0.0017], ["Se", "2a", 0, 0.3952, 0.7301], ["Se", "2a", 0, 0.864, 0.7813]], "relaxed_in": "r²SCAN+rVV10", "starting_structure": "a calculated one from the Alexandria database"}, "ground_state": {"method": "r²SCAN+rVV10", "program": "dft", "energy_above_hull_meV_per_atom": 24, "magnetic_order": "none"}, "notes_on_the_results": {"notes": ["The longitudinal e is largest in size along (x, y, z) = (0.00, 0.80, 0.60), at −0.32 C/m². Of that, +0.94 comes from the electrons with the atoms held, and −1.26 from the atoms' shifts.", "A plate's most nearly longitudinal thickness vibration has a coupling k² of up to 0.8%, with the plate's normal along (x, y, z) = (0.00, 0.79, 0.61). Along it, the static permittivity with the cell held is 15.1, and the stiffness against stretching is 99 GPa. A shear thickness vibration's k² is up to 2.3%, with the normal along b. Its motion is along (x, y, z) = (0.00, 0.00, 1.00), with an e of 0.29 C/m² in size and a stiffness at zero field of 27.7 GPa. The static permittivity along that normal is 14.9.", "In a film that its substrate holds in the plane, the transverse coefficient e₃₁,f, which is the charge on its faces for a stretch in the plane, is up to 0.30 C/m² in size, with the film's normal along c. With that normal, e₃₁,f is +0.30 C/m² for a stretch along (x, y, z) = (1.00, 0.00, 0.00), against −0.16 for one across that. Of the +0.30, −0.77 comes from the electrons with the atoms held, and +1.07 from the atoms' shifts, to which the vibration at 161 cm⁻¹ (72% Se, 16% Zn and 12% Hg, by kinetic energy) gives +0.57. The harvesting figure e₃₁,f²/ε is up to 0.68 GPa, with the normal along c, where the film's relative permittivity is 15.4.", "In size, the largest longitudinal d is 5.7 pC/N, along (x, y, z) = (0.00, 0.75, 0.66). The largest voltage coefficient g of a plate with electrodes on its faces, which is d over the free crystal's permittivity, both along its normal, is 41.9 mV m/N, along (x, y, z) = (0.00, 0.76, 0.65). The largest shear coefficient of any cut is 10.6 pC/N in size, with the field along b, and the shear in a plane that contains the field. The hydrostatic coefficient, which is the polarisation that an equal pressure on all sides gives, is 0.2 pC/N in size. For a field along the polar axis, in whichever sense gives the larger result, the least of the three principal strain coefficients is −3.0 pC/N.", "The electrons' and the atoms' parts largely cancel, so e and the figures that follow from it are rough.", "The lowest vibration at Γ, at 15 cm⁻¹, is too near zero to tell whether the crystal would distort.", "The remaining notes are on the crystal's structure and ground state.", "Another structure of this formula, one from Alexandria in space group I-42d, lies 7 meV per atom below the crystal.", "In r²SCAN+rVV10, a gap as narrow as this crystal's is often half the real one, or less."]}, "run_times": {"this_property": ["r²SCAN+rVV10 finite-difference Γ-point phonons with their ground state (8 atoms, 210 k-points): 90 s on 16 vCPUs (AMD EPYC).", "r²SCAN DFPT permittivity and Born charges with their ground state (8 atoms, 210 k-points, further k-points of its own for the field's response): 68 s on 16 vCPUs (AMD EPYC).", "r²SCAN+rVV10 single point with Berry-phase polarisation, 7 runs (8 atoms, 528 k-points): 15 to 43 s each on 16 vCPUs, summing to 3.3 min.", "Together these used 95 vCPU-minutes."]}}